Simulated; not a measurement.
{"formula": "Sr2LaWO6", "space_group": "C2/m", "property": "electronic permittivity and Born charges", "method": {"name": "HSE06 perturbation theory, with the ions held, on the structure from r²SCAN+U (U = 3 eV on W), in its magnetic order and averaged over that order's domains", "program": "dft", "known_error": "In our tests of HSE06 on 15 magnetic insulators, beside four in which it gave no value or didn't finish, the electronic permittivity was typically 6% from the measured one, and no crystal's mean error was much over 10%, except in two compounds of Eu, whose values were 20 and 51% too high, but no tested crystal had a moment on a 4d or 5d metal."}, "notes": ["The indices and the reflectance, at normal incidence, hold well below the gap and above the vibrations, and the polarisability is by Clausius and Mossotti's relation. A single permittivity is a mean over directions, and the single index and the reflectance follow from the mean electronic permittivity. The principal indices are listed lowest first, and the birefringence is their spread.", "Tensors have x along a and y in the plane of a and b, and a Born tensor is that of the atom at its site's listed position, with a row for each direction of the field. An element's sites are numbered in the structure's order.", "The structure's stability wasn't tested in HSE06.", "The values leave out spin–orbit coupling.", "The remaining notes are on the crystal's structure and ground state.", "The gap in r²SCAN+U may be too narrow, but a U on Mo or W can also open a gap in a crystal that is really a metal.", "The magnetic orders were compared without spin–orbit coupling, which is strong on W, and can change which is lowest.", "r²SCAN+U can choose the wrong magnetic order, or give one to a crystal that really has none.", "A U can give moments to a compound with one d electron that really has none, as it does the metal SrVO₃, and VO₂, whose ions really pair."], "caution": "Some of these results are doubtful; see the notes after them.", "structure": {"cell": {"a": 10.15, "b": 6.001, "c": 6.016, "beta": 124.55}, "sites": [["Sr", "4i", 0.2452, 0, 0.7204], ["La", "2a", 0, 0, 0], ["W", "2d", 0, 0.5, 0.5], ["O", "4i", 0.2845, 0, 0.1788], ["O", "8j", 0.0619, 0.2648, 0.3347]], "relaxed_in": "r²SCAN+U (U = 3 eV on W)", "starting_structure": "a calculated one from the Alexandria database"}, "values": {"electronic_permittivity": 4.29, "refractive_index": 2.07, "principal_refractive_indices": [2.028, 2.089, 2.096], "birefringence": 0.068, "reflectance_below_the_gap": 0.122, "electronic_polarisability_Å3_per_formula_unit": 18.8, "electronic_permittivity_tensor": [[4.17, 0, -0.11], [0, 4.39, 0], [-0.11, 0, 4.3]], "born_charges_e": [{"site": "Sr", "mean": 2.5, "tensor": [[2.49, 0, 0.03], [0, 2.52, 0], [-0.08, 0, 2.49]]}, {"site": "La", "mean": 4.68, "tensor": [[4.2, 0, -0.64], [0, 4.64, 0], [0.53, 0, 5.2]]}, {"site": "W", "mean": 6.31, "tensor": [[6.42, 0, 1.06], [0, 5.8, 0], [0.49, 0, 6.71]]}, {"site": "O1", "mean": -2.75, "tensor": [[-3.2, 0, -1.48], [0, -1.55, 0], [-1.4, 0, -3.49]]}, {"site": "O2", "mean": -2.62, "tensor": [[-2.3, 1.0, 0.62], [0.9, -3.1, -1.05], [0.49, -0.98, -2.48]]}]}, "ground_state": {"method": "r²SCAN+U", "program": "dft", "energy_above_hull_meV_per_atom": 79, "magnetic_order": "antiferromagnetic"}, "notes_on_the_results": {"notes": ["Where the gap without exact exchange is narrow or closed, as it is here, HSE06's electronic permittivity can be far off.", "The remaining notes are on the crystal's structure and ground state.", "The lowest calculated mixture of competing phases rests on the fitted energy of W, with which that metal's compounds are usually off by 0.1 eV for each of its atoms, and seldom by over 0.3. Alloys and other metal-rich compounds of W are left out in r²SCAN+U, and one of them might lower the mixture."]}, "run_times": {"this_property": ["HSE06 single point (20 atoms, 18 k-points, spin-polarised): 5.5 min on 16 vCPUs (Intel Xeon).", "HSE06 DFPT permittivity and Born charges with their ground state (20 atoms, 18 k-points, further k-points of its own for the field's response, spin-polarised): 6.7 min on 32 vCPUs (Intel Xeon).", "Together these used 5.0 vCPU-hours."]}}